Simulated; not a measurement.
{"formula": "HgIn2S4", "space_group": "Fd-3m", "property": "electric field gradients and quadrupole couplings", "method": {"name": "r²SCAN", "program": "dft", "known_error": "In our tests on 74 crystals, 83 quadrupole couplings of various elements lay typically 10% from the measured ones, and within 25% four times in five, though small ones can be far off."}, "notes": ["The gradients are for atoms at rest. Vzz is the tensor's principal value of largest size. A coupling is the size of eQVzz/h, for the isotope's tabulated quadrupole moment Q (Stone, IAEA, INDC(NDS)-0833, 2021).", "Spin–orbit coupling is left out, which can move the gradients at and beside Hg and In. In our tests it moved some heavy elements' by next to nothing, and Bi's in Bi₂Se₃ by over half."], "caution": "The crystal's structure or ground state is in some doubt; see the notes after the results.", "values": {"sites": {"Hg": {"Vzz_1e21_V_per_m2": 0.0}, "In": {"Vzz_1e21_V_per_m2": -2.07, "asymmetry": 0.0, "Vzz_axis": "along ⟨111⟩", "isotope": "115In", "quadrupole_coupling_size_MHz": 38.6, "highest_NQR_line_MHz": 6.43}, "S": {"Vzz_1e21_V_per_m2": 4.63, "asymmetry": 0.0, "isotope": "33S", "quadrupole_coupling_size_MHz": 7.78, "highest_NQR_line_MHz": 3.89}}}, "structure": {"origin_choice": 2, "cell": {"a": 10.943}, "sites": [["Hg", "8a", 0.125, 0.125, 0.125], ["In", "16d", 0.5, 0.5, 0.5], ["S", "32e", 0.2601, 0.2601, 0.2601]], "relaxed_in": "r²SCAN", "starting_structure": "a measured one from the Crystallography Open Database"}, "ground_state": {"method": "r²SCAN", "program": "dft", "energy_above_hull_meV_per_atom": 0, "magnetic_order": "none"}, "notes_on_the_results": {"notes": ["Among the atoms of In, Vzz lies along 4 different directions.", "By Löwdin's projections, In's p orbital along the axis of Vzz holds 0.51 electrons, and the two across it 0.52 each on average. These counts move charge from anions to cations, so they compare only between sites with like neighbours, and to about 0.03 electron. In our tests an imbalance of under 0.2 electron followed the gradient poorly.", "The remaining notes are on the crystal's structure and ground state.", "Learned potentials relaxed some other structures of this formula and put them higher, and DFT didn't calculate them, so one may still be lower.", "Without spin–orbit coupling, a narrow gap in r²SCAN of a compound of Sb, Te, Hg or Tl can be too wide as well as too narrow."]}, "run_times": {"this_property": ["r²SCAN single point with electric field gradients (14 atoms, 5×5×5 k-mesh): 8 s on 4 vCPUs (AMD EPYC).", "r²SCAN single point (14 atoms, 5×5×5 k-mesh): 8 s on 4 vCPUs (AMD EPYC).", "Together these used 64 vCPU-seconds."]}}